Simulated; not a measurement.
{"formula": "Ca5Zn2Al", "space_group": "I4/mcm", "property": "phonon-limited electrical resistivity", "method": {"name": "An attempt at harmonic phonons and their coupling to the electrons by linear response in r²SCAN, without spin–orbit coupling, and then at the Boltzmann equation, whose result our own script scales to the converged plasma energy", "program": "dft", "known_error": "In our tests it gave 0.35 to 1.6 times the measured resistivities of 37 compounds, and typically 0.85 times."}, "notes": ["The DFT code relaxed the crystal again in r²SCAN, where its volume is the same. Linear response gave its harmonic phonons and their coupling to the electrons, on a mesh that stands for a supercell 11 Å wide. The electrons' smearing of 0.4 eV, with which the phonons were calculated, can hide a weak charge-density wave. For the sums over the Fermi surface, the phonons and their coupling were interpolated onto a much denser mesh."], "caution": "Some of these results are doubtful; see the notes after them.", "structure": {"cell": {"a": 7.914, "c": 15.237}, "sites": [["Ca", "4c", 0, 0, 0], ["Ca", "16l", 0.1763, 0.6763, 0.1459], ["Zn", "8h", 0.3896, 0.8896, 0], ["Al", "4a", 0, 0, 0.25]], "relaxed_in": "r²SCAN", "starting_structure": "a calculated one from the Alexandria database"}, "values": {"resistivity_300K_microohm_cm": null}, "ground_state": {"method": "r²SCAN", "program": "dft", "energy_above_hull_meV_per_atom": 0, "magnetic_order": "ferrimagnetic"}, "notes_on_the_results": {"notes": ["No value is given. The ground state has moments, which a run in PBEsol didn't keep, and this calculation is of the crystal without them.", "Its Fermi surface has features that are too fine for the mesh. There were 2 runs, in which the phonons' mesh, the k-points and the Fermi surface's mesh stood for supercells of the following widths. At 11, 34 and 90 Å, the Fermi surface wasn't well resolved, and λ was 0.51. At 11, 34 and 134 Å, the same happened. No larger mesh was tried, by our limits on a calculation's memory and time. The run's numbers follow all the same. They may be far off.", "By the Boltzmann equation, phonons give a perfect crystal 54.4 μΩ cm at 300 K, as the inverse of its mean conductivity. It is 48.4 in the plane of a and b, and 72.5 along c.", "Carriers, in r²SCAN: a plasma energy of 3.04 eV, 0.91 states per eV per atom at the Fermi level, and a root mean square speed of 0.34 × 10⁶ m/s. The plasma energy is a root mean square over directions. It is 3.26 in the plane of a and b, and 2.53 along c. The density of states is averaged over much less than 0.1 eV, and a mean over that range differs from it.", "Scattering: λ = 0.51, and λ_tr = 0.52 with each collision counted by how much it turns the current. Half of λ_tr comes from phonons under 11.1 meV. The lifetime, by Drude's formula, is 9.73 fs.", "In μΩ cm, the resistivity is 1207 λ_tr over the square of the plasma energy in eV, times 0.98 for how fully 300 K excites the phonons, and times 0.82 for the rest: the current favours the states that scatter least, and the bands change within kT of the Fermi level. With only the temperature and the phonons' excitation changed, as in Ziman's formula, it rises by 0.349% per K at 300 K, and falls to 10.6 μΩ cm at 77 K, where that formula errs high. Half of the resistivity at 77 K comes from phonons under 9.8 meV.", "The mean free path, weighted by the current, is 4.28 nm. A square wire 8 nm wide along a, the best of three directions at right angles, would have 66.4 μΩ cm, if its walls scatter every electron diffusely. Wires in other directions may differ: in our two tests on cubic metals, they gave up to 7% more in NiAl, and about twice as much in ReO₃.", "By Drude's formula, the resistivity is scaled from the plasma energy on the Fermi surface's mesh to the converged one. The mean free path isn't scaled, and its change with the mesh isn't given. With an eighth of the points on the mesh for the Fermi surface, the resistivity comes out within 1%, and the wire's differs by under 1%. The density of states on the mesh for the Fermi surface is 10% above the converged one, so λ is probably about as much too high. The figure that is given for the states at the Fermi level is the converged one, and not the mesh's. These numbers are from the run at 11, 34 and 134 Å. At q = (0.5, 0, 0.5) in the reciprocal axes of the cell that is given, where a distortion would double the primitive cell, the phonons are merely interpolated, so an instability there could be missed.", "The remaining notes are on the crystal's structure and ground state.", "DFT often gives a metal weak moments that the real one lacks, so this one's may not be real."]}, "run_times": {"this_property": ["r²SCAN single point, 2 runs (16 atoms): 9 s (3×3×3 k-mesh) and 27 s (200 k-points) on 4 vCPUs (Intel Xeon).", "r²SCAN relaxation (16 atoms, 75 k-points, 2 steps): 5 s on 16 vCPUs (Intel Xeon).", "r²SCAN DFPT electron–phonon coupling with its ground state, Boltzmann resistivity and Eliashberg equations, 2 runs (16 atoms, 108 k-points, 4-point q-mesh): 95 min (2,048-point fine k- and q-mesh) and 1.7 h (6,912-point fine k- and q-mesh) on 60 vCPUs (Intel Xeon).", "Together these used 196 vCPU-hours."]}}